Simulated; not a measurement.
{"formula": "Ti3PdPt2", "space_group": "Cmmm", "property": "altermagnetism and spin splitting", "method": {"name": "r²SCAN", "program": "dft", "known_error": "Its classing of a given order agreed with a second analysis for all 137 antiferromagnets in our tests, so it is as sure as the calculated order and structure."}, "notes": ["In the calculated order, spins are parallel out to 2.83 Å, and opposed in all of the Ti1–Ti1 pairs at 3.86 Å and in all of the Ti2–Ti2 pairs at 3.86 Å. An element's sites are numbered as they come in the structure. The real crystal's pattern can be another.", "The values leave out spin–orbit coupling.", "The remaining notes are on the crystal's structure and ground state.", "r²SCAN can give a metal moments that are too large, or that the real one lacks, and can choose the wrong order."], "structure": {"cell": {"a": 3.997, "b": 11.974, "c": 3.859}, "sites": [["Ti", "2a", 0, 0, 0], ["Ti", "4i", 0, 0.3323, 0], ["Pd", "2c", 0.5, 0, 0.5], ["Pt", "4j", 0, 0.1659, 0.5]], "relaxed_in": "r²SCAN", "starting_structure": "a calculated one from the Alexandria database"}, "values": {"is_altermagnet": false, "largest_spin_moment_within_a_sphere_μB": 0.62}, "ground_state": {"method": "r²SCAN", "program": "dft", "energy_above_hull_meV_per_atom": 22, "magnetic_order": "antiferromagnetic"}, "notes_on_the_results": {"notes": ["It isn't an altermagnet, since a translation takes one spin's atoms to the other's, which makes the two spins' bands the same at every k-point. None of the orders that were searched is one."]}}